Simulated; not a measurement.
{"formula": "NbAuAl", "space_group": "I4mm", "property": "relaxed structure and formation energy", "method": {"name": "r²SCAN", "program": "our DFT code", "known_error": "On alloys and other crystals with few anions or none in our tests, it missed measured formation enthalpies by 0.05 eV per atom and volumes by 1.5% on average. Its competing phases and elements may have used any of our builds. Put on one zero, their energies agreed within 0.13 meV per atom in nine of ten, but about one magnetic run in fifty ended in another state."}, "notes": ["A learned potential took the relaxation's first steps, and DFT finished it. No distortion of lower symmetry was looked for, except any that an order of spins or orbitals brings, so the crystal may be unstable against one.", "The values with spin–orbit coupling rest on a further run, with no atom moved. All the others leave it out. In our tests on six compounds, our DFT code and VASP differed by 0.01 eV per atom on average in the coupling's effect on the formation energy.", "The hull is built from a list of measured and predicted phases of these elements, in the same method. Most of those were relaxed by a learned potential and then loosely by DFT, which in a few left the potential's cell as it was.", "In our tests the cohesive energies of 22 transition metals missed by 0.4 eV per atom on average, and a compound carries its elements' errors in proportion.", "The states at the Fermi level are averaged over about 0.1 eV.", "The formation energy is relative to bcc Nb, fcc Au and fcc Al."], "values": {"formation_energy_eV_per_atom": -0.333, "energy_above_hull_meV_per_atom": 70, "cohesive_energy_eV_per_atom": 4.82, "band_gap_eV": 0.0, "states_at_fermi_level_per_eV_per_atom": 0.6, "unenhanced_sommerfeld_coefficient_mJ_per_K2_per_mol_of_atoms": 1.42, "density_g_per_cm3": 10.59, "volume_Å3_per_atom": 16.56, "magnetic_order": "none", "formation_energy_with_spin_orbit_eV_per_atom": -0.353, "band_gap_with_spin_orbit_eV": 0.0, "states_at_fermi_level_with_spin_orbit_per_eV_per_atom": 0.6, "dimensions_of_bonding": 3, "is_polar": true, "nearest_neighbours_Å": {"Au–Al": 2.68, "Nb–Al": 2.82}, "neighbours": {"Nb": "4 Al at 2.82 Å, 4 Au at 2.94 Å and 4 Nb at 2.99 Å [cuboctahedron]", "Au": "4 Al at 2.68 Å, 4 Nb at 2.94 Å and 4 Au at 2.99 Å [cuboctahedron]", "Al": "4 Au at 2.68 Å, 4 Nb at 2.82 Å and 4 Al at 2.99 Å [cuboctahedron]"}, "lowest_mixture_of_other_formulas": [{"formula": "Nb2AuAl3", "space_group": "P6_3/mmc", "share_of_atoms": 0.667, "formation_energy_eV_per_atom": -0.522, "structure_is_from": "OQMD"}, {"formula": "NbAu2", "space_group": "P6/mmm", "share_of_atoms": 0.333, "formation_energy_eV_per_atom": -0.168, "structure_is_from": "the Materials Project"}], "energy_above_that_mixture_meV_per_atom": 70}, "structure": {"cell": {"a": 2.992, "c": 11.097}, "sites": [["Nb", "2a", 0, 0, 0], ["Au", "2a", 0, 0, 0.3158], ["Al", "2a", 0, 0, 0.6681]], "relaxed_in": "r²SCAN", "before_relaxation": {"source": "a calculated one from the Alexandria database", "space_group": "I4mm", "cell": {"a": 3.015, "c": 11.144}, "sites": [["Nb", "2a", 0, 0, 0], ["Au", "2a", 0, 0, 0.3157], ["Al", "2a", 0, 0, 0.6662]]}}, "notes_on_the_results": {"notes": ["Another structure of this formula, one built by analogy with a form of NbCuAl, in space group Amm2, lies 47 meV per atom above the crystal.", "No lower state came from starting with parallel or opposed spins."]}, "run_times": {"relaxation_and_ground_state": ["The learned potential PET-MAD, first guess at the structure, which DFT may not use (3 atoms): 17 s on 4 vCPUs (AMD EPYC).", "Our DFT code, r²SCAN single point, 9 runs: from 5 s (3 atoms, 243 k-points, spin-polarised) to 35 s (6 atoms, 400 k-points, spin-polarised, light settings) on 4 vCPUs (Intel Xeon), summing to 1.9 min.", "Our DFT code, r²SCAN relaxation (3 atoms, 800 k-points, 6 steps): 13 s on 4 vCPUs (Intel Xeon).", "Our DFT code, r²SCAN relaxation (3 atoms, 4,096 k-points, 5 steps): 9 s on 16 vCPUs (Intel Xeon).", "Our DFT code, r²SCAN single point with band energies (3 atoms, 972 k-points, bands at 351 k-points): 10 s on 4 vCPUs (Intel Xeon).", "Our DFT code, r²SCAN single point with density of states (3 atoms, 3,087 k-points): 17 s on 4 vCPUs (Intel Xeon).", "Our DFT code, r²SCAN+SOC single point with density of states (3 atoms, 3,087 k-points): 8 s on 16 vCPUs (AMD EPYC).", "Together these used 16 vCPU-minutes."]}}